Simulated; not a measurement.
{"formula": "Zn3BeSe4", "space_group": "P-43m", "property": "point defect", "of": {"defect": "Zn on Be's site"}, "method": {"name": "r²SCAN supercell at one k-point, searched from several starting structures in PBEsol, corrected for its size, and set against HSE06's band edges", "program": "VASP 6.6.1, with our DFT code for the band edges and the permittivity, and pydefect 0.10.1 for the correction"}, "notes": ["An electron that might trap itself beside it wasn't sought. Only the nearest neighbours are listed, so longer bonds may be left out. HSE06 often makes so wide a gap too narrow, by a few tenths of an eV or, in the widest, by over 2 eV, so levels may lie further from one edge or both than is given, and one just inside the true gap may be missed. The edges' error also passes into the formation energies of charged states, and of those with a shallow or localised carrier.", "The remaining notes are on the crystal's structure and ground state.", "The gap in r²SCAN is typically 20 to 30% too narrow, by our tests."], "caution": "Some of these results are doubtful; see the notes after them.", "structure": {"cell": {"a": 5.54}, "sites": [["Zn", "3c", 0, 0.5, 0.5], ["Be", "1a", 0, 0, 0], ["Se", "4e", 0.2367, 0.2367, 0.2367]], "relaxed_in": "r²SCAN", "starting_structure": "a calculated one, made by putting other elements into a structure from the Materials Project or the Crystallography Open Database and relaxing it with the learned potential PET-OMat"}, "values": {"host_band_gap_eV": 2.99, "stable_charges": [0], "transition_levels": [], "formation_energy_with_fermi_level_at_valence_band_top_eV": {"0": -0.1}, "formation_energy_with_fermi_level_in_mid_gap_eV": -0.1, "growth_for_these_energies": {"favours_the_defect": "most", "chemical_potentials_from_elements_at_0_K_eV": {"Zn": 0.0, "Be": -0.18}, "in_equilibrium_with": ["the phases into which the crystal would decompose, in its place", "solid BeSe from the Materials Project", "solid ZnSe from the Materials Project"]}}, "ground_state": {"method": "r²SCAN", "program": "our DFT code", "energy_above_hull_meV_per_atom": 17, "magnetic_order": "none"}, "notes_on_the_results": {"notes": ["Charges from +2 to −2 were calculated, in a supercell of 48 atoms whose images lie 9.6 Å apart. There, at one mean-value k-point, away from Γ, VASP relaxed 17 defect structures with PBEsol, and then, with r²SCAN, the best at each charge that the defect held. A relaxation stops, often at its first step in the second functional, once it is predicted to gain under 4 meV more in the first or 8 meV in the second, and that gain is counted. One that runs out of steps may have up to 50 meV left. The size correction (after Kumagai and Oba) uses a static permittivity of 9.0.", "Aligned by the mean electrostatic potential, HSE06's valence-band top lies 0.33 eV below r²SCAN's, and its conduction-band bottom 0.18 eV above r²SCAN's, whose gap is 2.48 eV with the supercell's settings. Unless it is said below, a deep level stays put while those edges move, so its depth changes by that edge's shift.", "The defect is neutral at every Fermi level, with no level in the gap.", "At a charge of 0, it has 4 Se at 2.45 Å, where Be had 4 Se at 2.27 Å.", "These energies put the crystal 17 meV per atom above its competing phases of other formulas, which is within the functional's error, so it is taken as level with them, which narrows the chemical potentials' range or fixes them.", "With the Fermi level at the valence-band top, the formation energy is 1.55 eV at a charge of +2, 4.04 eV at −1 and 7.38 eV at −2. By these runs those charges are never stable, and in a larger cell the defect may not keep them.", "When neutral it costs about nothing, so it mixes freely with the host."], "on_the_method": {"known_error": "This sort of defect wasn't checked systematically, but donors' levels deeper than 0.1 eV were 0.4 eV from measured ones on average, and anion vacancies' 0.6 eV; formation energies were 0.5 eV off for Schottky and Frenkel pairs, nearly all in halides, and a like calculation of neutral oxygen vacancies was 0.8 eV off."}}, "run_times": {"this_property": ["Our DFT code, r²SCAN single point (8 atoms, 54 k-points): 6 s on 4 vCPUs (AMD EPYC).", "Our DFT code, HSE06 single point (8 atoms, 54 k-points): 13 s on 16 vCPUs (AMD EPYC).", "Our DFT code, r²SCAN single point with band energies (8 atoms, 108 k-points, bands at 4 k-points): 8 s on 4 vCPUs (AMD EPYC).", "Our DFT code, r²SCAN DFPT Γ-point phonons, permittivity and Born charges with their ground state (8 atoms, 5×5×5 k-mesh, further k-points of its own for the field's response): 22 s on 16 vCPUs (AMD EPYC).", "pydefect, finite-size charge corrections, 17 runs: 2 to 4 s each on 4 vCPUs (AMD EPYC), summing to 60 s.", "Its runs, timed or not, include those on the perfect crystal, and any on an element, but not those behind its hull of competing phases."]}}